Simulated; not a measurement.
{"formula": "Mg2Pd2In", "space_group": "Fdd2", "property": "relaxed structure and formation energy", "method": {"name": "r²SCAN", "program": "dft", "known_error": "On alloys and other crystals with few anions or none in our tests, it missed measured formation enthalpies by 0.05 eV per atom and volumes by 1.5% on average. Its competing phases and elements may have used any of our builds. Put on one zero, their energies agreed within 0.13 meV per atom in nine of ten, but about one magnetic run in fifty ended in another state."}, "notes": ["The hull is built from a list of measured and predicted phases of these elements, in the same method. Most of those were relaxed by a learned potential and then loosely by DFT, which in a few left the potential's cell as it was.", "In our tests the cohesive energies of 22 transition metals missed by 0.4 eV per atom on average, and a compound carries its elements' errors in proportion.", "The states at the Fermi level are averaged over about 0.1 eV.", "The formation energy is relative to hcp Mg, fcc Pd (ferromagnetic in r²SCAN, unlike the real metal; the moments lower that metal by about 10 meV per Pd atom) and tetragonal In."], "caution": "Some of these results are doubtful; see the notes after them.", "structure": {"cell": {"a": 9.899, "b": 13.768, "c": 5.261}, "sites": [["Mg", "16b", 0.0584, 0.2033, 0], ["Pd", "16b", 0.0628, 0.1142, 0.5462], ["In", "8a", 0, 0, 0.1513]], "relaxed_in": "r²SCAN", "before_relaxation": {"source": "a guess, made by putting other elements into a known structure and scaling its cell", "space_group": "Fdd2", "cell": {"a": 9.485, "b": 14.19, "c": 5.504}, "sites": [["Mg", "16b", 0.0824, 0.2006, 0], ["Pd", "16b", 0.0887, 0.1277, 0.4934], ["In", "8a", 0, 0, 0.2734]]}}, "values": {"formation_energy_eV_per_atom": -0.521, "energy_above_hull_meV_per_atom": 95, "cohesive_energy_eV_per_atom": 3.32, "band_gap_eV": 0.0, "states_at_fermi_level_per_eV_per_atom": 0.35, "unenhanced_sommerfeld_coefficient_mJ_per_K2_per_mol_of_atoms": 0.83, "density_g_per_cm3": 6.97, "volume_Å3_per_atom": 17.92, "magnetic_order": "none", "dimensions_of_bonding": 3, "is_polar": true, "nearest_neighbours_Å": {"Mg–Pd": 2.68, "Pd–In": 2.68}, "neighbours": {"Mg": "6 Pd at 2.68 to 3.12 Å, 3 In (1 at 2.91, 1 at 2.97 and 1 at 3.16 Å) and 2 Mg at 3.15 Å", "Pd": "2 In at 2.68 and 2.74 Å, 6 Mg at 2.68 to 3.12 Å and 2 Pd at 2.82 Å", "In": "4 Pd (2 at 2.68 and 2 at 2.74 Å) and 6 Mg (2 at 2.91, 2 at 2.97 and 2 at 3.16 Å)"}, "lowest_mixture_of_other_formulas": [{"formula": "MgPd", "space_group": "Pm-3m", "share_of_atoms": 0.4, "formation_energy_eV_per_atom": -0.717, "structure_is_from": "the Materials Project"}, {"formula": "MgPd2In2", "space_group": "P-3m1", "share_of_atoms": 0.333, "formation_energy_eV_per_atom": -0.617, "structure_is_from": "Alexandria"}, {"formula": "Mg2PdIn", "space_group": "P4/mmm", "share_of_atoms": 0.267, "formation_energy_eV_per_atom": -0.461, "structure_is_from": "Alexandria"}], "energy_above_that_mixture_meV_per_atom": 95}, "notes_on_the_results": {"notes": ["DFT reaches this structure both by itself and after a learned potential has taken the relaxation's first steps. No distortion of lower symmetry was looked for, except any that an order of spins or orbitals brings, so the crystal may be unstable against one.", "The crystal's relaxation moved far from the starting structure.", "Another structure of this formula, one built by analogy with a form of Ca₂Pd₂In, in space group R-3m, lies 66 meV per atom below the crystal. That structure has a formation energy of −0.587 eV per atom and 17.3 Å³ per atom, and is listed with 10 atoms in its primitive cell. On its own mesh of k-points, that structure's gap is zero in r²SCAN.", "No lower state came from starting with parallel spins."]}, "run_times": {"relaxation_and_ground_state": ["The learned potential PET-MAD, first guess at the structure, which DFT may not use (10 atoms): 13 s on 4 vCPUs (AMD EPYC).", "r²SCAN single point, 6 runs (10 atoms): from 22 s (63 k-points, spin-polarised) to 64 s (500 k-points) on 4 vCPUs (Intel Xeon), summing to 3.9 min.", "r²SCAN relaxation (10 atoms, 240 k-points, 6 steps): 10 s on 16 vCPUs (AMD EPYC).", "r²SCAN relaxation (10 atoms, 84 k-points, 8 steps): 61 s on 4 vCPUs (Intel Xeon).", "r²SCAN single point with band energies (10 atoms, 240 k-points, bands at 218 k-points): 25 s on 16 vCPUs (Intel Xeon).", "Together these used 30 vCPU-minutes."]}}